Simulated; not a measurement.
{"formula": "C5H18CeClO10", "space_group": "P-1", "property": "orbital make-up of the electronic states", "method": {"name": "r²SCAN+rVV10, with Löwdin's projections of the states", "program": "our DFT code", "known_error": "In our tests on 61 crystals, our DFT code and VASP agreed within 0.05 eV on a centre and 1 point on a share nine times in ten, but another choice of orbitals often changes a share by 10 to 60% of itself, and typically moves a centre by 0.1 eV, or by 0.3 for an early metal's d and 0.7 for a metal's p."}, "notes": ["Our DFT code projects the states on free atoms' orbitals, made orthogonal by Löwdin's method, and our own script averages over energy, so counts and shares are approximate.", "A shell's centre is the mean energy of the middle 80% of its filled states, over all its element's atoms, and its marks are the means around their 10% and 90% points. Its count includes its share of the bonds, so a formally empty shell has one too.", "Energies are from the valence-band top, and states are counted down to −12 eV. A shell may have gaps between its marks, so its centre is a mean and needn't be a level. Weight in a distant band can pull a mark far out, and the centre too.", "The shares of the highest filled and the lowest empty state are means over any states that are degenerate with them. Those within 0.3 eV can differ, since a flatter band nearby can outweigh that state.", "Most metals' empty p shells aren't projected on, so their neighbours' counts and shares take in part of that weight.", "The d shell of Ce is wide enough to take in part of the neighbours' states, so its weight in the filled states can be too high.", "These states are calculated without spin–orbit coupling, which would split Ce 4f.", "The remaining notes are on the crystal's structure and ground state.", "r²SCAN leaves the 4f electron of trivalent Ce at the Fermi level, which can make an insulator a metal. A partly filled 4f shell has several states in r²SCAN, and a calculation can end in one that is up to 0.1 eV per atom above the lowest.", "r²SCAN+rVV10 can choose the wrong magnetic order, or give one to a crystal that really has none."], "caution": "Some of these results are doubtful; see the notes after them.", "structure": {"cell": {"a": 7.839, "b": 8.603, "c": 10.346, "alpha": 110.27, "beta": 95.92, "gamma": 103.27}, "sites": [["Ce", "2i", 0.0247, 0.0732, 0.2128], ["H", "2i", 0.0274, 0.4997, 0.2669], ["H", "2i", 0.0447, 0.2421, 0.6987], ["H", "2i", 0.0213, 0.338, 0.5147], ["H", "2i", 0.1189, 0.4399, 0.9174], ["H", "2i", 0.1976, 0.6601, 0.3328], ["H", "2i", 0.2063, 0.4197, 0.4865], ["H", "2i", 0.2313, 0.2029, 0.6898], ["H", "2i", 0.2658, 0.5786, 0.0796], ["H", "2i", 0.3001, 0.7887, 0.6592], ["H", "2i", 0.3183, 0.9383, 0.3252], ["H", "2i", 0.3347, 0.0996, 0.4595], ["H", "2i", 0.3454, 0.9843, 0.6837], ["H", "2i", 0.3179, 0.5608, 0.7857], ["H", "2i", 0.4293, 0.6495, 0.4999], ["H", "2i", 0.433, 0.4777, 0.8876], ["H", "2i", 0.4493, 0.2175, 0.9209], ["H", "2i", 0.486, 0.6355, 0.6441], ["H", "2i", 0.4466, 0.8582, 0.9655], ["C", "2i", 0.1272, 0.7059, 0.9794], ["C", "2i", 0.2169, 0.566, 0.9727], ["C", "2i", 0.3277, 0.213, 0.0932], ["C", "2i", 0.3707, 0.5805, 0.8939], ["C", "2i", 0.4919, 0.2437, 0.0322], ["O", "2i", 0.0564, 0.7048, 0.8622], ["O", "2i", 0.0711, 0.6218, 0.3335], ["O", "2i", 0.0998, 0.3196, 0.4462], ["O", "2i", 0.1159, 0.1669, 0.7136], ["O", "2i", 0.1304, 0.8164, 0.0972], ["O", "2i", 0.1868, 0.0996, 0.0116], ["O", "2i", 0.2666, 0.8954, 0.7051], ["O", "2i", 0.2697, 0.0354, 0.3625], ["O", "2i", 0.3284, 0.2886, 0.2216], ["O", "2i", 0.381, 0.6157, 0.5725], ["Cl", "2i", 0.4922, 0.7684, 0.3431]], "relaxed_in": "r²SCAN+rVV10", "starting_structure": "a measured one from the Crystallography Open Database"}, "values": {"filled_shells": {"Ce 5d": {"electrons_per_atom": 1.1, "centre_eV": -6.69, "lower_mark_eV": -9.8, "upper_mark_eV": -3.9}, "Ce 4f": {"electrons_per_atom": 1.2, "centre_eV": -0.28, "lower_mark_eV": -4.3, "upper_mark_eV": 0.0}, "H 1s": {"electrons_per_atom": 0.5, "centre_eV": -8.42, "lower_mark_eV": -10.7, "upper_mark_eV": -5.0}, "C 2p": {"electrons_per_atom": 2.4, "centre_eV": -7.12, "lower_mark_eV": -9.6, "upper_mark_eV": -4.4}, "O 2p": {"electrons_per_atom": 4.8, "centre_eV": -6.39, "lower_mark_eV": -10.4, "upper_mark_eV": -3.7}, "Cl 3p": {"electrons_per_atom": 5.6, "centre_eV": -4.04, "lower_mark_eV": -5.2, "upper_mark_eV": -3.6}}, "shares_within_0.3_eV_of_the_valence_band_top_percent": {"Ce 4f": 99, "O 2p": 1}, "shares_within_0.3_eV_of_the_conduction_band_bottom_percent": {"Ce 4f": 97, "O 2p": 1, "Ce 5d": 1, "C 2p": 1}, "shares_of_the_highest_filled_state_percent": {"Ce 4f": 98, "O 2p": 1, "C 2p": 1}, "shares_of_the_lowest_empty_state_percent": {"Ce 4f": 97, "O 2p": 1, "C 2p": 1, "Ce 5d": 1}, "other_spins_edge_below_the_valence_band_top_eV": 3.02, "other_spins_edge_above_the_conduction_band_bottom_eV": 0.78, "top_and_bottom_have_opposite_spins": false}, "ground_state": {"method": "r²SCAN+rVV10", "program": "our DFT code", "energy_above_hull_meV_per_atom": 47, "magnetic_order": "ferromagnetic", "kind_of_order_is_decided_in_this_method": false}, "notes_on_the_results": {"notes": ["What a shell has below the lowest energy that is counted, as in the 2s bands of N, O and F, is left out, so its count can be short. That limit may run through a band here, so the marks and centres of H 1s and O 2p may depend on it.", "The remaining notes are on the crystal's structure and ground state.", "The magnetic order is undecided, since the lowest states are too close to rank with confidence.", "Beside the open 4f shell of trivalent Ce, the gap in r²SCAN+rVV10 usually opens at the 4f levels, and one of this size was typically a third of HSE06's in our tests."]}, "run_times": {"this_property": ["Our DFT code, r²SCAN+rVV10 single point with density of states (70 atoms, 48 k-points, 336-point k-mesh for the density of states, spin-polarised): 9.3 min on 16 vCPUs (AMD EPYC)."]}}